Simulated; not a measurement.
{"material": "amorphous SiO₂/largely crystalline HfO₂ with an oxide layer of 75% Ac and 25% Mg", "family": "dipole layers between amorphous silica and largely crystalline hafnia", "design": {"dopant": "Mg", "codopant": "Ac", "share": 75}, "added_cations_1e14_per_cm2": {"Ac": 5.44, "Mg": 1.81}, "method": "Learned potentials made this structure. NEP89 quenched the two films, and PET-MAD relaxed them, and then, with every mass set to 25 u, melted the middle of the stack at 5000 K, held it at 3200 K for 4.5 ps, cooled it to 1400 K in 9 ps and then to 100 K, and relaxed it. r²SCAN at 500 eV (PAW, Γ point, dipole correction) then relaxed it for up to 12 steps, towards 0.12 eV/Å. Atoms tagged 0 stayed where the potentials put them, and those tagged 2 moved as one body. The undoped stacks' and crystalline oxides' values were calculated beforehand in the DFT code, with the same PAW files. A threshold shift is the vacuum step of a blank, which is the same stack with a layer of HfO₂, less this stack's.", "check_against_measurements": "This method missed its check: for six elements, differences between mean shifts were 0.32 V off, where 0.25 was allowed and predicting no change gives 0.44. That supports a large change's direction, and not its size. The other quantities are unchecked. No measured shift was compared for Ac.", "limits": "There is no silicon channel, gate metal or fixed charge, and the layer was put at the interface by hand. The potentials have no explicit long-range electrostatics. PET-MAD's energies favour large dipoles more than r²SCAN's do, so it probably exaggerates differences between layers. The slab's free faces can set its gap. The melt's height is fixed by an assumed volume for each oxide, which the added thickness mostly repeats.", "note": "This is one small glass. Its step scatters from glass to glass by 0.6 to 1.2 V, depending on the layer, so only the mean of many is a prediction. A state's shares are as the DFT code divides it among the atoms, and another division would give other shares.", "zero_of_the_shifts": "The blank only adds HfO₂ to HfO₂, which should shift nothing, yet its vacuum step lies 0.26 ± 0.05 V from that of the stack with no layer, for an unknown cause. So the zero of these shifts is unsure by about that much, and those from the blank were mostly more negative than the measured ones.", "threshold_shift_of_all_cells_V": {"mean": -0.437, "standard_error": 0.076, "cells": 127, "mean_from_the_stack_with_no_layer": -0.168}, "r2SCAN": {"vacuum_step_hafnia_less_silica_eV": -1.635, "slab_gap_eV": 3.727, "highest_filled_state_shares": {"O": 0.93, "Si": 0.0, "Hf": 0.0, "Ac": 0.06, "Mg": 0.01}, "lowest_empty_state_shares": {"O": 0.4, "Si": 0.0, "Hf": 0.6, "Ac": 0.0, "Mg": 0.0}, "threshold_shift_V": 0.861, "largest_force_left_eV_per_angstrom": 0.085, "dopants": {"Ac": {"effective_coordination_number": 6.03, "oxygen_bond_angstrom": 2.553, "share_of_its_oxygens_on_Si": 0.5, "share_of_its_oxygens_on_Hf": 0.41}, "Mg": {"effective_coordination_number": 4.22, "oxygen_bond_angstrom": 2.007, "share_of_its_oxygens_on_Si": 0.44, "share_of_its_oxygens_on_Hf": 0.44}}, "Si_O_Si_bridges": 42, "oxygens_on_one_Si": 12, "O_O_bonds": 0}, "structure_from_the_learned_potentials": {"cell_angstrom": [10.5, 10.5, 29.0], "elements": "O O O O O O Si O O O O Si O Si O O O O O O Si Si O O O Si O O Si Si O O Si O O O Si Si O O O Si O Si O Si O O O O O Si Si Si O O Si Si O Si O Si O Si O O O Si O O O Si O O O Hf O O O Hf Hf Hf O O O Hf Hf O O O O O O O O O O O Hf O O Hf O Hf O Hf O O Hf Hf O O Hf O O Hf Hf Hf O O O O O Hf Hf Hf O O O O O O Hf O O O Hf Hf O O Hf Hf O O O O O Ac Mg O Ac O Mg O Ac O O Ac Ac O Ac O O", "tags": "1000110101101101010001000110101111010011010010111001100011011011001000101211222212112122121222211111122121122121211221122221211112122112111222121111111111111111111", "positions_angstrom": [[1.611, 9.964, 10.786], [0.661, 9.747, 8.141], [6.392, 0.08, 5.876], [7.056, 6.276, 7.766], [4.119, 9.882, 12.709], [6.835, 4.046, 9.668], [3.548, 4.322, 8.387], [1.928, 4.02, 12.27], [1.014, 5.761, 5.518], [0.728, 10.191, 15.991], [0.94, 3.305, 14.569], [2.032, 4.522, 5.817], [0.492, 5.235, 10.222], [6.872, 10.115, 9.727], [0.21, 8.219, 6.023], [8.755, 2.248, 9.476], [8.786, 9.761, 6.865], [3.58, 5.549, 9.504], [6.623, 9.384, 8.29], [3.448, 2.837, 9.035], [7.683, 5.137, 8.696], [5.099, 8.825, 12.052], [4.848, 4.446, 7.418], [6.923, 8.059, 5.94], [3.56, 4.6, 5.165], [10.146, 6.406, 9.483], [4.462, 7.533, 11.205], [0.083, 6.417, 7.929], [1.922, 9.566, 9.248], [8.781, 2.547, 7.89], [8.441, 9.81, 10.004], [2.202, 6.498, 11.603], [1.364, 8.999, 15.048], [2.692, 8.101, 15.298], [0.452, 0.403, 5.762], [1.292, 1.492, 12.538], [10.4, 6.648, 6.319], [6.131, 1.59, 6.443], [8.591, 5.969, 9.75], [0.0, 5.683, 12.881], [1.228, 3.154, 5.368], [1.062, 5.312, 11.743], [7.602, 1.926, 7.002], [0.953, 1.858, 6.329], [9.99, 10.024, 12.003], [5.069, 4.354, 5.811], [10.271, 7.884, 10.166], [6.044, 9.449, 10.899], [7.536, 2.663, 11.822], [2.431, 1.623, 6.938], [10.278, 2.245, 7.383], [1.894, 2.771, 13.362], [7.344, 2.555, 10.23], [3.51, 1.493, 8.13], [5.62, 2.829, 5.491], [5.017, 1.381, 7.596], [9.289, 8.887, 11.015], [7.5, 2.313, 13.424], [8.871, 6.285, 5.833], [3.214, 6.913, 10.372], [3.37, 2.498, 13.953], [7.275, 6.494, 6.174], [8.476, 8.054, 12.1], [1.068, 10.436, 12.213], [2.263, 4.556, 7.429], [8.531, 4.134, 7.758], [6.504, 1.22, 9.837], [10.399, 9.663, 6.695], [6.222, 5.468, 5.419], [3.064, 0.186, 8.94], [1.469, 9.618, 13.543], [7.186, 9.444, 6.755], [7.904, 7.221, 15.12], [3.931, 10.143, 23.823], [0.407, 9.068, 19.733], [9.146, 7.872, 19.647], [9.167, 2.497, 21.821], [7.427, 7.703, 23.777], [7.433, 10.146, 23.826], [5.678, 3.744, 23.405], [5.831, 2.411, 19.693], [7.43, 1.086, 22.3], [9.324, 8.898, 17.738], [7.437, 1.17, 20.148], [3.928, 2.45, 23.772], [0.474, 10.259, 18.004], [3.933, 6.331, 22.3], [9.18, 10.467, 22.012], [2.278, 4.248, 19.034], [3.927, 4.894, 23.831], [7.446, 9.029, 19.581], [2.173, 2.49, 21.82], [0.433, 4.89, 23.835], [9.175, 7.744, 21.82], [5.682, 10.468, 22.008], [7.494, 4.195, 16.862], [4.142, 0.053, 15.939], [5.501, 5.72, 14.384], [2.101, 2.387, 19.658], [7.349, 6.568, 20.175], [10.252, 3.534, 18.613], [5.682, 8.996, 23.398], [5.676, 2.494, 21.817], [3.801, 5.464, 18.316], [7.428, 4.895, 23.835], [9.113, 2.29, 19.696], [5.635, 6.55, 18.054], [0.423, 2.448, 23.776], [9.177, 3.745, 23.41], [5.622, 7.994, 19.661], [5.682, 5.215, 22.016], [3.928, 1.608, 20.052], [7.43, 6.334, 22.305], [3.94, 6.609, 20.112], [3.964, 9.196, 19.869], [2.184, 8.993, 23.398], [0.434, 6.328, 22.303], [7.375, 10.276, 17.911], [5.233, 4.041, 18.676], [2.189, 7.74, 21.813], [7.422, 2.452, 23.778], [3.937, 7.701, 23.771], [9.181, 5.218, 22.023], [2.262, 8.093, 19.695], [3.93, 1.082, 22.298], [0.515, 5.382, 18.452], [0.344, 6.5, 20.154], [5.521, 9.134, 17.897], [0.407, 1.342, 20.15], [0.438, 7.699, 23.77], [5.803, 1.221, 18.066], [2.182, 5.212, 22.013], [9.181, 8.997, 23.403], [2.276, 9.278, 17.984], [2.112, 6.688, 18.188], [0.431, 10.14, 23.829], [7.19, 5.214, 18.505], [3.934, 0.024, 17.838], [3.559, 5.135, 16.399], [2.178, 10.464, 22.009], [0.429, 1.08, 22.302], [2.179, 3.744, 23.406], [7.223, 9.921, 16.039], [5.683, 7.743, 21.813], [2.554, 8.043, 9.347], [9.026, 6.3, 18.261], [9.137, 1.088, 17.971], [5.268, 7.952, 15.546], [9.36, 7.137, 16.403], [6.065, 8.273, 13.262], [5.341, 3.712, 15.415], [8.725, 1.438, 14.01], [4.332, 0.755, 14.031], [7.575, 3.67, 19.728], [7.551, 6.053, 13.1], [2.094, 1.294, 18.024], [0.127, 7.907, 15.044], [1.741, 5.835, 14.769], [9.476, 3.046, 15.889], [6.073, 1.751, 13.905], [8.609, 9.459, 14.198], [7.712, 3.767, 14.161], [0.115, 5.403, 16.458]]}, "structure_after_r2SCAN": {"cell_angstrom": [10.5, 10.5, 29.0], "elements": "O O O O O O Si O O O O Si O Si O O O O O O Si Si O O O Si O O Si Si O O Si O O O Si Si O O O Si O Si O Si O O O O O Si Si Si O O Si Si O Si O Si O Si O O O Si O O O Si O O O Hf O O O Hf Hf Hf O O O Hf Hf O O O O O O O O O O O Hf O O Hf O Hf O Hf O O Hf Hf O O Hf O O Hf Hf Hf O O O O O Hf Hf Hf O O O O O O Hf O O O Hf Hf O O Hf Hf O O O O O Ac Mg O Ac O Mg O Ac O O Ac Ac O Ac O O", "tags": "1000110101101101010001000110101111010011010010111001100011011011001000101211222212112122121222211111122121122121211221122221211112122112111222121111111111111111111", "positions_angstrom": [[1.562, 9.915, 10.778], [0.661, 9.747, 8.141], [6.392, 0.08, 5.876], [7.056, 6.276, 7.766], [3.972, 9.659, 12.729], [6.806, 4.047, 9.634], [3.548, 4.322, 8.387], [1.855, 3.966, 12.172], [1.014, 5.761, 5.518], [0.378, 10.072, 15.934], [0.759, 3.229, 14.427], [2.032, 4.522, 5.817], [0.497, 5.185, 10.116], [6.816, 10.12, 9.723], [0.21, 8.219, 6.023], [8.74, 2.252, 9.474], [8.786, 9.761, 6.865], [3.582, 5.537, 9.48], [6.623, 9.384, 8.29], [3.448, 2.837, 9.035], [7.683, 5.137, 8.696], [5.037, 8.752, 11.992], [4.848, 4.446, 7.418], [6.923, 8.059, 5.94], [3.56, 4.6, 5.165], [10.131, 6.386, 9.469], [4.479, 7.454, 11.12], [0.083, 6.417, 7.929], [1.916, 9.56, 9.246], [8.781, 2.547, 7.89], [8.368, 9.782, 10.013], [2.16, 6.467, 11.536], [1.124, 8.917, 15.02], [2.453, 8.041, 15.307], [0.452, 0.403, 5.762], [1.13, 1.444, 12.413], [10.4, 6.648, 6.319], [6.131, 1.59, 6.443], [8.582, 5.952, 9.754], [-0.087, 5.642, 12.726], [1.228, 3.154, 5.368], [1.022, 5.269, 11.647], [7.602, 1.926, 7.002], [0.953, 1.858, 6.329], [9.891, 9.914, 11.98], [5.069, 4.354, 5.811], [10.246, 7.869, 10.124], [5.893, 9.531, 10.861], [7.436, 2.645, 11.774], [2.431, 1.623, 6.938], [10.278, 2.245, 7.383], [1.74, 2.708, 13.245], [7.306, 2.55, 10.187], [3.51, 1.493, 8.13], [5.62, 2.829, 5.491], [5.017, 1.381, 7.596], [9.206, 8.801, 10.98], [7.305, 2.181, 13.344], [8.871, 6.285, 5.833], [3.186, 6.891, 10.33], [3.2, 2.397, 13.839], [7.275, 6.494, 6.174], [8.366, 7.913, 11.986], [0.944, 10.368, 12.185], [2.263, 4.556, 7.429], [8.531, 4.134, 7.758], [6.474, 1.227, 9.765], [10.399, 9.663, 6.695], [6.222, 5.468, 5.419], [3.064, 0.186, 8.94], [1.33, 9.606, 13.551], [7.186, 9.444, 6.755], [7.664, 7.013, 15.0], [3.494, 9.899, 23.657], [-0.008, 8.822, 19.627], [8.743, 7.659, 19.483], [8.73, 2.253, 21.655], [6.99, 7.459, 23.611], [6.996, 9.902, 23.659], [5.241, 3.5, 23.239], [5.405, 2.239, 19.522], [6.992, 0.842, 22.134], [8.943, 8.725, 17.618], [6.997, 0.955, 20.0], [3.491, 2.206, 23.606], [0.05, 10.083, 17.941], [3.496, 6.086, 22.133], [8.743, 10.222, 21.845], [1.974, 4.085, 18.882], [3.49, 4.65, 23.665], [7.037, 8.808, 19.413], [1.736, 2.246, 21.654], [-0.004, 4.646, 23.669], [8.738, 7.5, 21.654], [5.245, 10.223, 21.842], [7.243, 3.965, 16.791], [3.741, 0.098, 15.829], [5.219, 5.599, 14.198], [1.591, 2.238, 19.466], [6.943, 6.345, 20.037], [10.058, 3.293, 18.679], [5.245, 8.752, 23.231], [5.239, 2.25, 21.651], [3.452, 5.299, 18.141], [6.991, 4.651, 23.669], [8.683, 2.078, 19.534], [5.283, 6.407, 17.884], [-0.014, 2.204, 23.61], [8.74, 3.501, 23.244], [5.206, 7.809, 19.508], [5.244, 4.971, 21.849], [3.479, 1.442, 19.83], [6.993, 6.09, 22.139], [3.543, 6.388, 19.969], [3.566, 8.961, 19.859], [1.746, 8.748, 23.232], [-0.003, 6.084, 22.136], [6.94, 10.094, 17.767], [4.887, 3.892, 18.519], [1.752, 7.495, 21.647], [6.985, 2.208, 23.612], [3.5, 7.457, 23.605], [8.744, 4.974, 21.857], [1.877, 7.904, 19.559], [3.492, 0.837, 22.132], [0.191, 5.182, 18.336], [-0.06, 6.266, 20.028], [5.051, 9.022, 17.797], [-0.037, 1.037, 19.986], [0.001, 7.454, 23.603], [5.433, 1.097, 17.892], [1.744, 4.968, 21.846], [8.744, 8.753, 23.237], [1.888, 9.181, 17.953], [1.734, 6.525, 18.028], [-0.006, 9.895, 23.662], [6.814, 5.021, 18.349], [3.518, -0.039, 17.684], [3.282, 4.953, 16.246], [1.741, 10.22, 21.843], [-0.008, 0.836, 22.136], [1.742, 3.5, 23.239], [6.814, 9.699, 15.914], [5.245, 7.499, 21.647], [2.551, 8.037, 9.313], [8.672, 6.098, 18.128], [8.707, 0.933, 17.815], [5.036, 7.799, 15.375], [9.094, 6.912, 16.268], [6.042, 8.197, 13.148], [5.1, 3.555, 15.267], [8.51, 1.28, 13.927], [4.1, 0.645, 13.919], [7.189, 3.464, 19.584], [7.292, 5.889, 12.936], [1.642, 1.186, 17.846], [-0.085, 7.788, 14.977], [1.504, 5.754, 14.691], [9.288, 2.85, 15.761], [5.862, 1.593, 13.724], [8.374, 9.274, 14.119], [7.486, 3.615, 14.121], [-0.199, 5.177, 16.364]]}, "run_times": ["melt and quench of 2 cells with the learned potential PET-MAD, 64 runs (163 atoms): 2,132 to 4,833 s each on 4 vCPUs (AMD EPYC, Intel Xeon).", "r²SCAN relaxation, 127 runs (163 atoms): 269 to 2,180 s each on 16 vCPUs (AMD EPYC, Intel Xeon).", "HSE06 single point, 4 runs (163 atoms): 701 to 1,604 s each on 16 vCPUs (AMD EPYC, Intel Xeon)."]}